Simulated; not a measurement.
{"formula": "ZnCoMnF6", "space_group": "P-31c", "property": "a calculation that gave no result", "of": {"calculation": "magnetocrystalline anisotropy", "settings": {"functional": "r2SCAN", "self-consistent": false}}, "method": {"name": "magnetocrystalline anisotropy, for the crystal as relaxed in r²SCAN+U (U = 2.3 eV on Co and 1.7 eV on Mn)", "program": "dft"}, "notes": ["The remaining notes are on the crystal's structure and ground state.", "In our tests on five chlorides and bromides, the gap in r²SCAN with a U was up to 1.5 eV too narrow. We have tested no fluoride, whose gap may be several eV too narrow.", "r²SCAN+U can choose the wrong magnetic order, or give one to a crystal that really has none."], "structure": {"cell": {"a": 5.233, "c": 9.107}, "sites": [["Zn", "2c", "1/3", "2/3", 0.25], ["Co", "2d", "2/3", "1/3", 0.25], ["Mn", "2b", 0, 0, 0], ["F", "12i", -0.0022, 0.338, 0.632]], "relaxed_in": "r²SCAN+U (U = 2.3 eV on Co and 1.7 eV on Mn)", "starting_structure": "a calculated one from the Alexandria database"}, "ground_state": {"method": "r²SCAN+U", "program": "dft", "energy_above_hull_meV_per_atom": 15, "magnetic_order": "ferrimagnetic"}, "notes_on_the_results": {"notes": ["The anisotropy is not settled, since the spins' response to spin–orbit coupling comes out unstable. An unstable response may be the method's fault, or the calculated collinear order may be no minimum."]}, "run_times": {"this_calculation": ["r²SCAN single point with force-theorem magnetic anisotropy, stopped by an error, 3 runs (18 atoms, 48 k-points, spin-polarised): 20 to 26 s each on 16 vCPUs (AMD EPYC), summing to 69 s."]}}